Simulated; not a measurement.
{"formula": "SrUNbO6", "space_group": "P-31c", "property": "magnetic ground state among collinear orders", "method": {"name": "r²SCAN+U (U = 1 eV on uranium)", "program": "dft", "known_error": "On oxides and halides of Ce and uranium we have tested it on only two measured magnets, which are too few to give its error."}, "notes": ["The moments are spins alone, and a site's is that within a sphere whose radius is about 0.4 of its atom's shortest bond.", "The values with spin–orbit coupling rest on a further run, with no atom moved and the spins started along c. All the others leave it out. A small change in an actinide's spin doesn't show that the coupling matters little.", "The moments on uranium are the spins alone, without the orbital moment, which opposes the spin and is usually as large or larger. The real moments on uranium, and their order, may be quite different, or they may vanish.", "This is the lowest state found from seven collinear starts.", "In our tests on UO₂, CeO₂ and CeF₃, the gap in r²SCAN+U was about 1 to 3 eV too narrow (against the measured gaps in Chen and Kaltsoyannis, J. Phys. Chem. C 126, 11426, 2022; Lukens et al., Chemical Science, 2023; and Itoh et al., Journal of Luminescence, 2009).", "With spin–orbit coupling a gap in r²SCAN+U is usually too narrow, so it needn't be nearer the real one than the gap without."], "caution": "Some of these results are doubtful; see the notes after them.", "structure": {"cell": {"a": 5.605, "c": 10.283}, "sites": [["Sr", "2b", 0, 0, 0], ["U", "2c", "1/3", "2/3", 0.25], ["Nb", "2d", "2/3", "1/3", 0.25], ["O", "12i", 0.0201, 0.3823, 0.6449]], "relaxed_in": "r²SCAN+U (U = 1 eV on uranium)", "starting_structure": "a calculated one from the Alexandria database"}, "values": {"magnetic_order": "ferromagnetic", "kind_of_order_is_decided_in_this_method": false, "net_moment_μB_per_formula_unit": 1.0, "magnetisation_T": 0.083, "site_moments_μB": {"U": 0.9}, "with_spin_orbit": {"sizes_of_spin_moments_μB": {"U": 0.83}, "net_spin_moment_μB_per_formula_unit": 0.93}, "without_it_on_the_same_k_points": {"sizes_of_spin_moments_μB": {"U": 0.9}, "net_spin_moment_μB_per_formula_unit": 1.0}}, "ground_state": {"method": "r²SCAN+U", "program": "dft", "energy_above_hull_meV_per_atom": 44}, "notes_on_the_results": {"notes": ["The lowest orders that were compared lie within 1 meV per magnetic atom of each other, so in this method the crystal would order only below about 10 K, if at all, unless other pairs of spins couple more strongly.", "The magnetic order is undecided, since the lowest states are too close to rank with confidence. One of them has opposed spins and no net moment, and the values are for another.", "The electrons with a U may settle in several states, and this is the lowest that a search found in this cell."]}}